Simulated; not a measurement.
{"formula": "Ca(BF4)2", "space_group": "C2/m", "property": "Seebeck coefficient against doping and temperature", "of": {"carriers": "electrons"}, "method": {"name": "Boltzmann equation at a constant relaxation time, on HSE06's bands with spin–orbit coupling, as our own script fitted them to its levels and r²SCAN's", "program": "The DFT code and BoltzTraP2 26.3.1", "known_error": "In our only tests with gaps over 1 eV in r²SCAN, on three oxides and TiCoSb, whose gaps reach 2.2 eV, it fell short of all 14 measured coefficients, typically by a third."}, "notes": ["BoltzTraP2 interpolated the bands from 137 k-points that symmetry leaves distinct, and misses further points near the edges by about 1 meV.", "Each mass is that of one parabolic band with as many electrons and the same conductivity or Seebeck coefficient.", "The values without an axis are for grains of all orientations side by side. In so low a symmetry the axes are the conductivity's principal ones, which are found anew at each doping and temperature.", "While one sign of carrier conducts, the coefficient depends on how the relaxation time changes with energy, and not on its length. The second set of values has scattering in proportion to the density of states, which in doped crystals missed measurements by more, nearly always falling short, and sometimes had the wrong sign.", "The highest power factor is sought among the dopings of 10¹⁷ to 10²¹ per cm³ that give the coefficient the carriers' own sign, and leave the Fermi level within 0.5 eV of the gap.", "Doping only moves the Fermi level in the static crystal's bands, which is crude at 10²¹ per cm³. Phonon drag and polarons are left out, and whether the crystal can be so doped or so heated isn't calculated.", "The remaining notes are on the crystal's structure and ground state.", "The gap of a halide in r²SCAN is typically 25 to 35% too narrow, by our tests."], "caution": "The crystal's structure or ground state is in some doubt; see the notes after the results.", "structure": {"cell": {"a": 9.663, "b": 5.585, "c": 5.239, "beta": 90.28}, "sites": [["Ca", "2a", 0, 0, 0], ["B", "4i", 0.3304, 0, 0.3261], ["F", "4i", 0.1886, 0, 0.2557], ["F", "4i", 0.3454, 0, 0.5837], ["F", "8j", 0.1079, 0.295, 0.7844]], "relaxed_in": "r²SCAN", "starting_structure": "a guess, made by putting other elements into another crystal's structure, and relaxing or resizing it with learned potentials"}, "values": {"net_doping_per_cm3": [1e+18, 1e+19, 1e+20, 1e+21], "seebeck_coefficient_microvolt_per_K": {"300 K": [-446, -253, -92, -22], "600 K": [-537, -340, -157, -43], "900 K": [-590, -393, -203, -63]}, "seebeck_coefficient_with_scattering_by_density_of_states_microvolt_per_K": {"300 K": [-397, -208, -63, -8], "600 K": [-488, -292, -117, -15], "900 K": [-539, -342, -157, -22]}, "seebeck_coefficient_by_axis_microvolt_per_K": {"best conducting": {"300 K": [-448, -254, -93, -27], "600 K": [-539, -342, -160, -54], "900 K": [-595, -398, -209, -80]}, "second": {"300 K": [-446, -252, -91, -18], "600 K": [-536, -339, -156, -36], "900 K": [-587, -390, -200, -52]}, "third": {"300 K": [-446, -252, -91, -18], "600 K": [-536, -339, -156, -35], "900 K": [-587, -390, -200, -49]}}, "conductivity_over_relaxation_time_1e18_per_ohm_m_s": {"300 K": [0.04, 0.4, 3.9, 33], "600 K": [0.039, 0.39, 3.8, 32], "900 K": [0.038, 0.38, 3.7, 31]}, "conductivity_over_relaxation_time_by_axis_1e18_per_ohm_m_s": {"best conducting": {"300 K": [0.042, 0.41, 4.1, 39], "600 K": [0.041, 0.41, 4.0, 39], "900 K": [0.04, 0.4, 4.0, 39]}, "second": {"300 K": [0.039, 0.39, 3.8, 30], "600 K": [0.038, 0.38, 3.7, 29], "900 K": [0.036, 0.36, 3.5, 28]}, "third": {"300 K": [0.039, 0.39, 3.8, 29], "600 K": [0.038, 0.38, 3.7, 29], "900 K": [0.036, 0.36, 3.5, 27]}}, "fermi_level_above_the_conduction_band_bottom_eV": {"300 K": [-0.07, 0.0, 0.1, 0.47], "600 K": [-0.19, -0.07, 0.08, 0.47], "900 K": [-0.34, -0.16, 0.05, 0.45]}, "conductivity_mass_in_electron_masses": {"300 K": [0.71, 0.71, 0.73, 0.86], "600 K": [0.73, 0.73, 0.74, 0.88], "900 K": [0.75, 0.75, 0.76, 0.9]}, "seebeck_mass_in_electron_masses": {"300 K": [0.69, 0.69, 0.7, 0.72], "600 K": [0.7, 0.7, 0.71, 0.72], "900 K": [0.71, 0.71, 0.71, 0.71]}, "highest_power_factor_over_relaxation_time_1e10_W_per_m_K2_s": {"300 K": 3.5, "600 K": 9.5, "900 K": 17}, "doping_at_that_power_factor_per_cm3": {"300 K": 5e+19, "600 K": 1e+20, "900 K": 2e+20}, "seebeck_coefficient_at_that_power_factor_microvolt_per_K": {"300 K": -130, "600 K": -134, "900 K": -140}, "gap_of_these_bands_eV": 10.32}, "ground_state": {"method": "r²SCAN", "program": "dft", "energy_above_hull_meV_per_atom": 37, "magnetic_order": "none"}, "notes_on_the_results": {"notes": ["The bands are r²SCAN's, corrected by a fit to HSE06's own levels at 59 k-points. Near the edges the fit misses a point that is left out of it by about 2 meV, on average.", "The bands have a gap of 10.32 eV, against a gap of 8.85 eV in r²SCAN with spin–orbit coupling.", "Within 0.3 eV of their bottom, the conduction bands have minima at Γ (one valley).", "The remaining notes are on the crystal's structure and ground state.", "The crystal's relaxation moved far from the starting structure.", "The crystal lies 37 meV per atom above another structure of this formula, in space group Pbca."]}, "run_times": {"this_property": ["r²SCAN+SOC single point with band energies, 5 runs (11 atoms, 64 k-points): from 8 s (bands at 5 k-points) to 22 s (bands at 13 k-points) on 16 vCPUs (Intel Xeon), summing to 74 s.", "Gaussian-process model of a hybrid's correction to the bands, 3 runs: 1 to 2 s each on 4 vCPUs (AMD EPYC), summing to 5 s.", "HSE06+SOC single point with band energies, 2 runs (11 atoms, 36 k-points, light settings): 44 s (bands at 20 k-points) and 2.1 min (bands at 26 k-points) on 16 vCPUs (Intel Xeon).", "BoltzTraP2, band interpolation and Boltzmann transport (11 atoms, 11 bands, 137 irreducible k-points): 10 s on 4 vCPUs (AMD EPYC).", "BoltzTraP2, band interpolation and search for valleys (11 atoms, 11 bands, 137 irreducible k-points): 4 s on 4 vCPUs (AMD EPYC).", "Together these used 67 vCPU-minutes."]}}